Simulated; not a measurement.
{"formula": "VWCo6", "space_group": "P-6m2", "property": "Bader charges", "method": {"name": "r²SCAN, with Bader's analysis of the density", "program": "our DFT code", "known_error": "In our tests on over 100 crystals, our DFT code's and VASP's mean charges of an element differed by 0.01 e in the median, and by about 0.3 e at most, in perchlorates, where our DFT code's match a calculation with all the electrons."}, "notes": ["A Bader charge is not an oxidation state: in a salt it's usually smaller, and in an alloy it also counts how the atoms share the space.", "Our own script averages the atoms' charges, and gives any maximum of the density on a bond between two like atoms of a non-metal or metalloid to those atoms.", "Electrons between the atoms, as in an electride, count as an atom's unless the density has a maximum there.", "The values leave out spin–orbit coupling.", "The remaining notes are on the crystal's structure and ground state.", "r²SCAN puts the magnetic metals Cr, Fe and Co too low in energy beside many of their compounds, so one that has been made can seem unstable, most of all where that element is among its competing phases.", "r²SCAN can give a metal moments that are too large, or that the real one lacks, and can choose the wrong order."], "values": {"mean_charges_e": {"V": 1.15, "W": 0.72, "Co": -0.31}, "mean_basin_volumes_Å3": {"V": 9.0, "W": 13.2, "Co": 11.0}}, "structure": {"cell": {"a": 5.027, "c": 4.042}, "sites": [["V", "1a", 0, 0, 0], ["W", "1d", "1/3", "2/3", 0.5], ["Co", "3j", 0.505, 0.495, 0], ["Co", "3k", 0.8308, 0.1692, 0.5]], "relaxed_in": "r²SCAN", "starting_structure": "a calculated one, made by putting other elements into a structure from the Materials Project or the Crystallography Open Database and relaxing it with the learned potential PET-OMat"}, "ground_state": {"method": "r²SCAN", "program": "our DFT code", "energy_above_hull_meV_per_atom": 74, "magnetic_order": "ferrimagnetic"}, "run_times": {"this_property": ["Our DFT code, r²SCAN single point with Bader charges (8 atoms, 1,200 k-points, spin-polarised): 2.1 min on 4 vCPUs (AMD EPYC)."]}}